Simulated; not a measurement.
{"formula": "Ce3AlVS7", "space_group": "P6_3", "property": "effective masses", "method": {"name": "r²SCAN without spin–orbit coupling or phonons, as the bare bands' conductivity masses, averaged over each edge's carriers at 300 K", "program": "The DFT code and BoltzTraP2 26.3.1"}, "notes": ["A carrier's mass is the harmonic mean over directions.", "The distance to the next band is the least at one k-point, among the states within 0.1 eV of the edge.", "Spin–orbit coupling splits a degenerate valence top, and can make the holes' density-of-states mass lighter.", "The moments are held in their order, which a real crystal may have lost at 300 K. Another order, even of nearly the same energy, can halve or double a heavy mass.", "Values are capped at 50 mₑ. A heavier mass is only rough, and the interpolation's noise can make it far too light.", "The remaining notes are on the crystal's structure and ground state.", "r²SCAN leaves the 4f electron of trivalent Ce at the Fermi level, which can make an insulator a metal. A partly filled 4f shell has several states in r²SCAN, and a calculation can end in one that is up to 0.1 eV per atom above the lowest.", "r²SCAN can choose the wrong magnetic order, or give one to a crystal that really has none."], "caution": "Some of these results are doubtful; see the notes after them.", "structure": {"cell": {"a": 10.044, "c": 6.147}, "sites": [["Ce", "6c", 0.1476, 0.3757, 0], ["Al", "2b", "1/3", "2/3", 0.4222], ["V", "2a", 0, 0, 0.3179], ["S", "2b", "1/3", "2/3", 0.7843], ["S", "6c", 0.0928, 0.2293, 0.5703], ["S", "6c", 0.0981, 0.5768, 0.2774]], "relaxed_in": "r²SCAN", "starting_structure": "a calculated one from the Materials Project"}, "values": {"electron_mass_mₑ": "over 50", "electron_masses_by_direction_mₑ": {"in the ab plane": "over 50", "along c": "over 50"}, "electron_density_of_states_mass_mₑ": 41, "effective_density_of_conduction_states_at_300_K_per_cm3": 6.6e+21, "conduction_bottom_at": "H", "distance_to_the_next_conduction_band_of_its_spin_eV": 0.0, "hole_mass_mₑ": "over 50", "hole_masses_by_direction_mₑ": {"in the ab plane": "over 50", "along c": "over 50"}, "hole_density_of_states_mass_mₑ": 32, "effective_density_of_valence_states_at_300_K_per_cm3": 4.5e+21, "valence_top_at": "Γ", "distance_to_the_next_valence_band_of_its_spin_eV": 0.0}, "ground_state": {"method": "r²SCAN", "program": "dft", "energy_above_hull_meV_per_atom": 0, "magnetic_order": "antiferromagnetic", "kind_of_order_is_decided_in_this_method": false}, "notes_on_the_results": {"notes": ["Electrons, whose edge lies at H: 140 mₑ in the ab plane and 170 along c, with a harmonic mean of 140. Their density-of-states mass, with all bands and valleys, is 40.9 mₑ. At the edge's own wavevector, the next band of its spin lies 0.01 eV higher. Among the states within 0.1 eV of the edge, that vertical distance falls to zero.", "Holes, whose edge lies at Γ: 810 mₑ in the ab plane and 78 along c, with a harmonic mean of 200. Their density-of-states mass, with all bands and valleys, is 31.8 mₑ. Two bands of one spin meet at the edge.", "HSE06 puts the conduction bottom at L, so the electrons' masses may differ from these.", "HSE06 puts the valence top at H, so the holes' masses may differ from these.", "The gap of these bands, 0.94 eV, is well under HSE06's, 2.52, but HSE06 can overstate the gaps of such compounds, so either may be the nearer.", "The conduction band may be cerium's 4f, which r²SCAN misplaces.", "The remaining notes are on the crystal's structure and ground state.", "The magnetic order is undecided, since the lowest states are too close to rank with confidence.", "Beside the open 4f shell of trivalent Ce, the gap in r²SCAN usually opens at the 4f levels, and one of this size was typically a third of HSE06's in our tests."], "on_the_method": {"known_error": "We have no test on magnets or on bands as narrow as its electrons' and holes', whose masses depend strongly on the functional, and whose real carriers often hop as small polarons."}}, "run_times": {"this_property": ["r²SCAN single point with band energies, with its SCF unconverged, 4 runs (24 atoms, 72 k-points, spin-polarised): from 3.4 min (bands at 90 k-points) to 5.6 min (bands at 320 k-points) on 16 vCPUs (AMD EPYC), summing to 18 min.", "r²SCAN single point with band energies, 5 runs (24 atoms, 72 k-points, spin-polarised): from 8.0 min (bands at 22 k-points) to 20 min (bands at 320 k-points) on 16 vCPUs, summing to 74 min.", "BoltzTraP2, band interpolation and Boltzmann transport (24 atoms, 34 bands, 72 irreducible k-points): 7 s on 4 vCPUs (AMD EPYC).", "Together these used 25 vCPU-hours."]}}